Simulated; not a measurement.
{"formula": "Sr5Ti2N6", "space_group": "C2/c", "property": "spin–orbit splittings at the band edges", "method": {"name": "r²SCAN with spin–orbit coupling", "program": "dft", "known_error": "In our tests on 11 semiconductors with no atom heavier than tellurium, r²SCAN's split-off energies were typically 5% under the measured ones (in Carrier and Wei, arXiv:cond-mat/0403409), while its gaps are usually too narrow, and its spin splittings have had only one test against measurement (Sakano et al., arXiv:1205.3005)."}, "notes": ["The bands, and so the gap, were made self-consistent with spin–orbit coupling, with no atom moved.", "The crystal has an inversion, which with time reversal keeps every level twofold, so no band's spins are split.", "Coordinates of k are in the reciprocal axes of the conventional cell.", "The remaining notes are on the crystal's structure and ground state.", "The gap in r²SCAN is typically 20 to 30% too narrow, by our tests."], "caution": "The crystal's structure or ground state is in some doubt; see the notes after the results.", "values": {"r²SCAN_gap_without_the_coupling_eV": 2.04, "r²SCAN_gap_with_the_coupling_eV": 2.04, "valence_top_at": "near k = (1, 0.06, 0)", "conduction_bottom_at": "Γ", "valence_spin_splitting_meV": 0, "valence_spin_splitting_coefficient_α_eV_Å": 0, "conduction_spin_splitting_meV": 0, "conduction_spin_splitting_coefficient_α_eV_Å": 0}, "structure": {"cell": {"a": 10.581, "b": 6.826, "c": 13.593, "beta": 101.83}, "sites": [["Sr", "4e", 0, 0.1426, 0.25], ["Sr", "8f", 0.0402, 0.2371, 0.0012], ["Sr", "8f", 0.1559, 0.3812, 0.7213], ["Ti", "8f", 0.224, 0.3905, 0.4285], ["N", "8f", 0.0555, 0.4847, 0.3761], ["N", "8f", 0.1479, 0.0261, 0.6444], ["N", "8f", 0.2121, 0.1044, 0.4266]], "relaxed_in": "r²SCAN", "starting_structure": "a calculated one from the Materials Project"}, "ground_state": {"method": "r²SCAN", "program": "dft", "energy_above_hull_meV_per_atom": 35, "magnetic_order": "none"}, "notes_on_the_results": {"notes": ["Without the coupling, neither edge is a threefold level that lies clear of the other bands, so no split-off energy is given.", "The remaining notes are on the crystal's structure and ground state.", "The crystal lies 35 meV per atom above another structure of this formula, one built by analogy with a form of Ba₅Ti₂N₆, in space group P-1."]}, "run_times": {"this_property": ["r²SCAN+SOC single point with band energies (26 atoms, 24 k-points, with a search for the band edges over many further k-points): 27 s on 16 vCPUs (AMD EPYC)."]}}